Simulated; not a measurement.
{"formula": "MgCd2ZnTe4", "space_group": "I-4", "property": "point defect", "of": {"defect": "In on Cd's site", "site": ["Cd", "2b", 0, 0, 0.5]}, "method": {"name": "r²SCAN+rVV10 supercell at one k-point, searched from several starting structures in PBEsol, corrected for its size, and set against HSE06's band edges", "program": "VASP 6.6.1, with our DFT code for the band edges and the permittivity, and pydefect 0.10.1 for the correction", "known_error": "Twenty donors' levels were 0.15 eV from measured ones on average, but the seven deeper than 0.1 eV were 0.4 off and the worst 1.4; formation energies were 0.5 eV off for Schottky and Frenkel pairs, nearly all in halides, and a like calculation of neutral oxygen vacancies was 0.8 eV off."}, "notes": ["Only the nearest neighbours are listed, so longer bonds may be left out.", "The remaining notes are on the crystal's structure and ground state.", "The gap in r²SCAN+rVV10 is typically 20 to 30% too narrow, by our tests.", "With spin–orbit coupling a gap in r²SCAN+rVV10 is usually too narrow, so it needn't be nearer the real one than the gap without."], "caution": "Some of these results are doubtful; see the notes after them.", "structure": {"cell": {"a": 6.387, "c": 12.766}, "sites": [["Mg", "2a", 0, 0, 0], ["Cd", "2b", 0, 0, 0.5], ["Cd", "2c", 0, 0.5, 0.25], ["Zn", "2d", 0, 0.5, 0.75], ["Te", "8g", 0.2345, 0.2593, 0.8711]], "relaxed_in": "r²SCAN+rVV10", "starting_structure": "a calculated one from the Open Quantum Materials Database"}, "values": {"host_band_gap_eV": 2.14, "stable_charges": null, "transition_levels": [{"charges": "+1/0", "above_valence_band_eV": null, "below_conduction_band_eV": null}, {"charges": "0/-1", "above_valence_band_eV": null, "below_conduction_band_eV": null}], "formation_energy_with_fermi_level_at_valence_band_top_eV": {"+1": -0.91, "0": null, "-1": 2.91}, "formation_energy_with_fermi_level_in_mid_gap_eV": null, "growth_for_these_energies": {"favours_the_defect": "most", "chemical_potentials_from_elements_at_0_K_eV": {"In": -0.01, "Cd": -0.16}, "in_equilibrium_with": ["the phases into which the crystal would decompose, in its place", "solid MgTe from the Materials Project", "solid ZnTe from the Materials Project", "solid InTe (structure by analogy)"]}, "unpaired_electrons": {"+1": 0, "0": 1, "-1": 0}}, "ground_state": {"method": "r²SCAN+rVV10", "program": "our DFT code", "energy_above_hull_meV_per_atom": 8, "magnetic_order": "none"}, "notes_on_the_results": {"notes": ["Charges from +1 to −1 were calculated, in a supercell of 48 atoms whose images lie 11.9 Å apart. There, at one mean-value k-point, away from Γ, VASP relaxed nine defect structures with PBEsol, and then, with r²SCAN+rVV10, the best at each charge that the defect held. A relaxation stops, often at its first step in the second functional, once it is predicted to gain under 4 meV more in the first or 8 meV in the second, and that gain is counted. One that runs out of steps may have up to 50 meV left. The size correction (after Kumagai and Oba) uses a static permittivity of 9.5 to 9.6 by axis. Of two sites it is on the one that is lowest at a charge of +1, by 0.04 eV in PBEsol. Its other charges were started only there, and on another site its levels may differ.", "Aligned by the mean electrostatic potential, HSE06's valence-band top lies 0.25 eV below r²SCAN+rVV10's, and its conduction-band bottom 0.16 eV above r²SCAN+rVV10's, whose gap is 1.74 eV with the supercell's settings. These values leave out spin–orbit coupling, which narrows the ground state's gap by 0.26 eV. Unless it is said below, a deep level stays put while those edges move, so its depth changes by that edge's shift.", "The charges' crossing (+1/−1) lies 1.91 eV above the valence-band top.", "At a charge of +1, it has 4 Te at 2.80 Å, where Cd had 4 Te at 2.82 Å. At a charge of −1, it has 3 Te at 2.96 to 3.03 Å, 1 Mg at 3.11 Å, 1 Cd at 3.21 Å and 1 Zn at 3.29 Å, where Cd had 4 Te at 2.82 Å (of which 1 Te is now 4.32 Å away), and lies 1.9 Å off the site. At a charge of 0 the defect has the localised electron. 36% of its orbital is on one In, with 49% in all on four Te nearby. The In's 4 bonds to Te, of 2.80 Å, lengthen by 0.14 Å.", "These energies put the crystal 8 meV per atom above its competing phases of other formulas, which is within the functional's error, so it is taken as level with them, which narrows the chemical potentials' range or fixes them.", "The following capture's numbers are only for information, and aren't settled, since the energy of one of its two charges isn't. At a charge of 0 the defect can capture a hole from the valence-band top, which frees 1.78 eV. The atoms then move, by 4.2 amu^½ Å in mass-weighted distance, and give 0.34 eV to phonons, so the emission peaks at 1.43 eV. Of that relaxation, 0.06 eV is the correction for the cell's size, mostly for the ions' polarisation beyond it. The motion and its forces are only those within the cell. By the forces that set off that motion, the phonons' mean energy is 16 meV, and so the Huang–Rhys factor is 21. That makes the band 0.18 eV wide at half its height in the cold, and 0.32 eV at 300 K. The two states' parabolas cross 1.5 eV up, which is the classical barrier to capture without light. Any error in HSE06's gap passes into these energies.", "At a charge of 0 the electron is loosely trapped. In our tests such ones came out up to 1.1 eV deeper than in HSE06, so that charge's energy and levels aren't settled. That charge may be the lowest in mid-gap, so the energy there isn't settled.", "These numbers aren't settled, and are only for information. The charges that came out stable are +1, 0 and −1. With the Fermi level at the valence-band top, the formation energy came out at 0.87 eV at a charge of 0. A localised carrier's energy is from an orbital of the distorted cell without it, and moves with its band edge from r²SCAN to HSE06. Counted from the valence-band top, the runs put the level (+1/0) at 1.78 eV and the level (0/−1) at 2.04 eV. In mid-gap the formation energy came out at 0.17 eV.", "With the Fermi level less than 0.91 eV above the valence-band top its energy is below zero, so it would form until it had pushed the Fermi level back."]}, "run_times": {"this_property": ["Our DFT code, r²SCAN single point, 2 runs (8 atoms): 14 s (128 k-points) and 20 s (32 k-points) on 4 vCPUs.", "Our DFT code, r²SCAN single point with band energies (8 atoms, 32 k-points, bands at 49 k-points): 5 s on 16 vCPUs (AMD EPYC).", "Our DFT code, r²SCAN single point with band energies, 2 runs (8 atoms): 6 s (75 k-points, bands at 4 k-points) and 12 s (32 k-points, bands at 13 k-points) on 4 vCPUs.", "Our DFT code, HSE06 single point with band energies (8 atoms, 32 k-points, bands at 1 k-point): 43 s on 16 vCPUs (Intel Xeon).", "Our DFT code, r²SCAN DFPT Γ-point phonons, permittivity and Born charges with their ground state (8 atoms, 75 k-points, 7×7×7 k-mesh for the density and further k-points of its own for the field's response): 3.4 min on 4 vCPUs (Intel Xeon 6975P-C).", "pydefect, finite-size charge corrections, 14 runs: 2 s each on 4 vCPUs (Intel Xeon), summing to 28 s.", "Its runs, timed or not, include those on the perfect crystal, and any on an element, but not those behind its hull of competing phases."]}}